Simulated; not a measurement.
{"formula": "Ca2LaGa6", "space_group": "P6/mmm", "property": "Bader charges", "method": {"name": "r²SCAN, with Bader's analysis of the density", "program": "our DFT code", "known_error": "In our tests on over 100 crystals, our DFT code's and VASP's mean charges of an element differed by 0.01 e in the median, and by about 0.3 e at most, in perchlorates, where our DFT code's match a calculation with all the electrons."}, "notes": ["A Bader charge is not an oxidation state: in a salt it's usually smaller, and in an alloy it also counts how the atoms share the space.", "Our own script averages the atoms' charges, and gives any maximum of the density on a bond between two like atoms of a non-metal or metalloid to those atoms.", "Electrons between the atoms, as in an electride, count as an atom's unless the density has a maximum there."], "values": {"mean_charges_e": {"Ca": 1.41, "La": 1.46, "Ga": -0.71}, "mean_basin_volumes_Å3": {"Ca": 15.3, "La": 24.3, "Ga": 25.8}}, "structure": {"cell": {"a": 7.357, "c": 4.475}, "sites": [["Ca", "2c", "1/3", "2/3", 0], ["La", "1a", 0, 0, 0], ["Ga", "6k", 0.334, 0, 0.5]], "relaxed_in": "r²SCAN", "starting_structure": "a calculated one from the Alexandria database"}, "ground_state": {"method": "r²SCAN", "program": "our DFT code", "energy_above_hull_meV_per_atom": 16, "magnetic_order": "none"}, "run_times": {"this_property": ["Our DFT code, r²SCAN single point with Bader charges (9 atoms, 539 k-points): 16 s on 4 vCPUs (AMD EPYC)."]}}